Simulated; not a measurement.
{"formula": "La6ZnGa5", "space_group": "Immm", "property": "relaxed structure and formation energy", "method": {"name": "r²SCAN", "program": "dft", "known_error": "On alloys and other crystals with few anions or none in our tests, it missed measured formation enthalpies by 0.05 eV per atom and volumes by 1.5% on average. Its competing phases and elements may have used any of our builds. Put on one zero, their energies agreed within 0.13 meV per atom in nine of ten, but about one magnetic run in fifty ended in another state."}, "notes": ["A learned potential took the relaxation's first steps, and DFT finished it. No distortion of lower symmetry was looked for, except any that an order of spins or orbitals brings, so the crystal may be unstable against one.", "The hull is built from a list of measured and predicted phases of these elements, in the same method. Most of those were relaxed by a learned potential and then loosely by DFT, which in a few left the potential's cell as it was.", "The states at the Fermi level are averaged over about 0.1 eV.", "A label such as La1 counts that element's sites, in the structure's order.", "The formation energy is relative to double hcp La, hcp Zn and α-Ga.", "Our list of phases has no other structure of this formula, so none was compared."], "structure": {"cell": {"a": 5.336, "b": 7.544, "c": 16.013}, "sites": [["La", "4g", 0, 0.2506, 0], ["La", "8l", 0, 0.2497, 0.3327], ["Zn", "2b", 0, 0.5, 0.5], ["Ga", "2c", 0.5, 0.5, 0], ["Ga", "4i", 0, 0, 0.163], ["Ga", "4j", 0.5, 0, 0.3338]], "relaxed_in": "r²SCAN", "before_relaxation": {"source": "a calculated one from the Alexandria database", "space_group": "Immm", "cell": {"a": 5.334, "b": 7.533, "c": 16.051}, "sites": [["La", "4g", 0, 0.2506, 0], ["La", "8l", 0, 0.2496, 0.3326], ["Zn", "2b", 0, 0.5, 0.5], ["Ga", "2c", 0.5, 0.5, 0], ["Ga", "4i", 0, 0, 0.1636], ["Ga", "4j", 0.5, 0, 0.3337]]}}, "values": {"formation_energy_eV_per_atom": -0.576, "energy_above_hull_meV_per_atom": 56, "cohesive_energy_eV_per_atom": 3.85, "band_gap_eV": 0.0, "states_at_fermi_level_per_eV_per_atom": 0.71, "unenhanced_sommerfeld_coefficient_mJ_per_K2_per_mol_of_atoms": 1.66, "density_g_per_cm3": 6.43, "volume_Å3_per_atom": 26.86, "magnetic_order": "none", "dimensions_of_bonding": 3, "is_polar": false, "nearest_neighbours_Å": {"La–Ga": 3.22, "La–Zn": 3.27}, "neighbours": {"La1": "6 Ga (2 at 3.22 and 4 at 3.26 Å), 2 Zn at 3.27 Å and 6 La (1 at 3.76 and 5 at 3.78 Å)", "La2": "7 Ga (5 at 3.27, 1 at 3.28 and 1 at 3.31 Å), 1 Zn at 3.28 Å and 6 La (2 at 3.76, 1 at 3.77 and 3 at 3.78 Å)", "Zn": "8 La (4 at 3.27 and 4 at 3.28 Å)", "Ga1": "8 La (4 at 3.26 and 4 at 3.28 Å) [cube]", "Ga2": "8 La (2 at 3.22, 4 at 3.27 and 2 at 3.31 Å)", "Ga3": "8 La (2 at 3.26 and 6 at 3.27 Å) [cube]"}, "shortest_distances_of_other_pairs_Å": {"Zn–Ga": 3.73, "Ga–Ga": 3.77}, "lowest_mixture_of_other_formulas": [{"formula": "LaGa", "space_group": "Cmcm", "share_of_atoms": 0.708, "formation_energy_eV_per_atom": -0.69, "structure_is_from": "the Materials Project"}, {"formula": "La5Ga3", "space_group": "P4/ncc", "share_of_atoms": 0.167, "formation_energy_eV_per_atom": -0.557, "structure_is_from": "the Materials Project"}, {"formula": "LaZn2", "space_group": "Imma", "share_of_atoms": 0.125, "formation_energy_eV_per_atom": -0.4, "structure_is_from": "the Materials Project"}], "energy_above_that_mixture_meV_per_atom": 56}, "notes_on_the_results": {"notes": ["The relaxed crystal is itself among the listed phases, one from Alexandria.", "No lower state came from starting with parallel or opposed spins."]}, "run_times": {"relaxation_and_ground_state": ["The learned potential PET-MAD, first guess at the structure, which DFT may not use (12 atoms): 14 s on 4 vCPUs (AMD EPYC).", "r²SCAN single point, 9 runs (12 atoms): from 14 s (120 k-points, light settings) to 44 s (120 k-points, spin-polarised, light settings) on 4 vCPUs (AMD EPYC), summing to 4.8 min.", "r²SCAN single point, 2 runs (24 atoms, 60 k-points, spin-polarised, light settings): 18 to 24 s each on 16 vCPUs (AMD EPYC).", "r²SCAN relaxation (12 atoms, 135 k-points, 4 steps): 17 s on 16 vCPUs (AMD EPYC).", "r²SCAN single point with band energies (12 atoms, 144 k-points, bands at 110 k-points): 20 s on 16 vCPUs (AMD EPYC).", "Together these used 41 vCPU-minutes."]}}